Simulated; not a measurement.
{"formula": "RbUTaS6", "space_group": "P312", "property": "electric field gradients and quadrupole couplings", "method": {"name": "r²SCAN+rVV10", "program": "dft", "known_error": "In our tests on 74 crystals, 83 quadrupole couplings of various elements lay typically 10% from the measured ones, and within 25% four times in five, though small ones can be far off."}, "notes": ["The gradients are for atoms at rest. Vzz is the tensor's principal value of largest size. A coupling is the size of eQVzz/h, for the isotope's tabulated quadrupole moment Q (Stone, IAEA, INDC(NDS)-0833, 2021). The gradients are calculated with harder PAW data than usual, which can change the gradients at elements other than U by about a tenth.", "Spin–orbit coupling is left out, which can move the gradients at and beside U and Ta. In our tests it moved some heavy elements' by next to nothing, and Bi's in Bi₂Se₃ by over half.", "The remaining notes are on the crystal's structure and ground state.", "The gap in r²SCAN+rVV10 is typically 20 to 30% too narrow, by our tests.", "With spin–orbit coupling a gap in r²SCAN+rVV10 is usually too narrow, so it needn't be nearer the real one than the gap without."], "values": {"sites": {"Rb": {"Vzz_1e21_V_per_m2": -2.8, "asymmetry": 0.0, "isotope": "87Rb", "quadrupole_coupling_size_MHz": 9.03, "highest_NQR_line_MHz": 4.51}, "U": {"Vzz_1e21_V_per_m2": -4.38, "asymmetry": 0.0, "Vzz_axis": "along c"}, "Ta": {"Vzz_1e21_V_per_m2": -11.2, "asymmetry": 0.0, "isotope": "181Ta", "quadrupole_coupling_size_MHz": 858, "highest_NQR_line_MHz": 184}, "S": {"Vzz_1e21_V_per_m2": 2.62, "asymmetry": 0.57, "isotope": "33S", "quadrupole_coupling_size_MHz": 4.4, "highest_NQR_line_MHz": 2.31}}}, "structure": {"cell": {"a": 6.466, "c": 7.308}, "sites": [["Rb", "1a", 0, 0, 0], ["U", "1d", "1/3", "2/3", 0.5], ["Ta", "1f", "2/3", "1/3", 0.5], ["S", "6l", 0.3853, 0.0119, 0.3019]], "relaxed_in": "r²SCAN+rVV10", "starting_structure": "a calculated one from the Alexandria database"}, "ground_state": {"method": "r²SCAN+rVV10", "program": "dft", "energy_above_hull_meV_per_atom": 97, "magnetic_order": "none"}, "run_times": {"this_property": ["r²SCAN+rVV10 single point with electric field gradients (9 atoms, 180 k-points, 800 eV cutoff): 1.7 min on 4 vCPUs (Intel Xeon)."]}}